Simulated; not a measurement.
{"series": "Permittivity and gap: perovskite GdScO₃, as a (001) film under biaxial strain", "what_changes": "the strain", "about": "These values are gathered from the members' own records, and the series may have further members that aren't given here. A pair of members is compared in the methods that have both. The methods disagree on it if two put it in opposite orders, each by more than any stated margin, and it's otherwise too close to tell if one is within that margin. Signs are counted likewise. A percentage is null where the mean size is within the margin. Agreement between methods doesn't show that they're right.", "quantities": [{"quantity": "1000 over the static permittivity normal to the film", "methods_and_checks": ["DFT in VASP at 0 K, in small ordered cells, from structures that the learned potential PET-MAD proposed. Each functional has its own relaxations. A ferroelectric cell's permittivity is that of one frozen domain. So a dopant or strain that makes it more polar can lower it here, and yet raise it at room temperature, by bringing the Curie point nearer. No such permittivity has a check against measurements. Of the checks against measurements that bear on such cells, r²SCAN+rVV10 passed 2 and missed 1, as the members' records say."], "members": [{"member": "−3%", "r²SCAN+rVV10": 33.9, "PBEsol": 30.7, "LDA": 32.9}, {"member": "−2%", "r²SCAN+rVV10": 37.7, "PBEsol": 35.0, "LDA": 37.2}, {"member": "−1%", "r²SCAN+rVV10": 40.6, "PBEsol": 38.3, "LDA": 40.7}, {"member": "0%", "note": "Its own record lists a doubt.", "r²SCAN+rVV10": 42.9, "PBEsol": 41.0, "LDA": 43.3}, {"member": "+1%", "r²SCAN+rVV10": 44.7, "PBEsol": 42.9, "LDA": 45.4}, {"member": "+2%", "r²SCAN+rVV10": 46.0, "PBEsol": 44.6, "LDA": 47.1}, {"member": "+3%", "note": "By formal charges, its ions' shifts give a polarisation in µC/cm² of 62 in r²SCAN+rVV10, 64.6 in PBEsol and 64.3 in the LDA.", "r²SCAN+rVV10": 55.0, "PBEsol": 53.5, "LDA": 56.2}], "agreement": {"margin": 0.6, "all methods": {"on_each_member's_sign": {"agree": 7, "disagree": 0}, "on_each_pair's_order": {"agree": 21, "disagree": 0}}, "PBEsol against r²SCAN+rVV10": {"on_each_member's_sign": {"agree": 7, "disagree": 0}, "on_each_pair's_order": {"agree": 21, "disagree": 0}, "mean_difference": -2.11, "mean_absolute_difference_as_percent_of_the_mean_size": 4.9, "mean_absolute_difference_in_changes_between_members_as_percent_of_their_mean_size": 9.9}, "LDA against r²SCAN+rVV10": {"on_each_member's_sign": {"agree": 7, "disagree": 0}, "on_each_pair's_order": {"agree": 21, "disagree": 0}, "mean_difference": 0.286, "mean_absolute_difference_as_percent_of_the_mean_size": 1.7, "mean_absolute_difference_in_changes_between_members_as_percent_of_their_mean_size": 12.4}}}, {"quantity": "1000 over the mean static permittivity", "methods_and_checks": ["DFT in VASP at 0 K, in small ordered cells, from structures that the learned potential PET-MAD proposed. Each functional has its own relaxations. A ferroelectric cell's permittivity is that of one frozen domain. So a dopant or strain that makes it more polar can lower it here, and yet raise it at room temperature, by bringing the Curie point nearer. No such permittivity has a check against measurements. Of the checks against measurements that bear on such cells, r²SCAN+rVV10 passed 2 and missed 1, as the members' records say."], "members": [{"member": "−3%", "r²SCAN+rVV10": 40.2, "PBEsol": 36.0, "LDA": 38.7}, {"member": "−2%", "r²SCAN+rVV10": 41.6, "PBEsol": 38.5, "LDA": 41.3}, {"member": "−1%", "r²SCAN+rVV10": 41.7, "PBEsol": 39.3, "LDA": 42.2}, {"member": "0%", "note": "Its own record lists a doubt.", "r²SCAN+rVV10": 40.9, "PBEsol": 39.0, "LDA": 41.8}, {"member": "+1%", "r²SCAN+rVV10": 39.3, "PBEsol": 37.6, "LDA": 40.5}, {"member": "+2%", "r²SCAN+rVV10": 37.2, "PBEsol": 35.7, "LDA": 38.6}, {"member": "+3%", "note": "By formal charges, its ions' shifts give a polarisation in µC/cm² of 62 in r²SCAN+rVV10, 64.6 in PBEsol and 64.3 in the LDA.", "r²SCAN+rVV10": 50.7, "PBEsol": 49.0, "LDA": 52.0}], "agreement": {"margin": 0.5, "all methods": {"on_each_member's_sign": {"agree": 7, "disagree": 0}, "on_each_pair's_order": {"agree": 16, "disagree": 1, "too_close_to_tell": 4}}, "PBEsol against r²SCAN+rVV10": {"on_each_member's_sign": {"agree": 7, "disagree": 0}, "on_each_pair's_order": {"agree": 16, "disagree": 1, "too_close_to_tell": 4}, "mean_difference": -2.36, "mean_absolute_difference_as_percent_of_the_mean_size": 5.7, "mean_absolute_difference_in_changes_between_members_as_percent_of_their_mean_size": 24.8}, "LDA against r²SCAN+rVV10": {"on_each_member's_sign": {"agree": 7, "disagree": 0}, "on_each_pair's_order": {"agree": 16, "disagree": 1, "too_close_to_tell": 4}, "mean_difference": 0.5, "mean_absolute_difference_as_percent_of_the_mean_size": 2.4, "mean_absolute_difference_in_changes_between_members_as_percent_of_their_mean_size": 27.0}}}, {"quantity": "the permittivity between fields of ±1 MV/cm normal to the film", "methods_and_checks": ["DFT in VASP at 0 K, in small ordered cells, from structures that the learned potential PET-MAD proposed. Each functional has its own relaxations. For such cells it has no check against measurements."], "members": [{"member": "−3%", "r²SCAN+rVV10": 29.2, "PBEsol": 32.5, "LDA": 30.3}, {"member": "−2%", "r²SCAN+rVV10": 26.3, "PBEsol": 28.6, "LDA": 26.7}, {"member": "−1%", "r²SCAN+rVV10": 24.5, "PBEsol": 26.1, "LDA": 24.5}, {"member": "0%", "note": "Its own record lists a doubt.", "r²SCAN+rVV10": 23.3, "PBEsol": 24.4, "LDA": 23.0}, {"member": "+1%", "r²SCAN+rVV10": 22.5, "PBEsol": 23.3, "LDA": 22.0}, {"member": "+2%", "r²SCAN+rVV10": 21.8, "PBEsol": 22.4, "LDA": 21.2}, {"member": "+3%", "r²SCAN+rVV10": 18.1, "PBEsol": 18.7, "LDA": 17.8}], "agreement": {"margin": 0.9, "all methods": {"on_each_member's_sign": {"agree": 7, "disagree": 0}, "on_each_pair's_order": {"agree": 19, "disagree": 0, "too_close_to_tell": 2}}, "PBEsol against r²SCAN+rVV10": {"on_each_member's_sign": {"agree": 7, "disagree": 0}, "on_each_pair's_order": {"agree": 19, "disagree": 0, "too_close_to_tell": 2}, "mean_difference": 1.47, "mean_absolute_difference_as_percent_of_the_mean_size": 6.2, "mean_absolute_difference_in_changes_between_members_as_percent_of_their_mean_size": 27.8}, "LDA against r²SCAN+rVV10": {"on_each_member's_sign": {"agree": 7, "disagree": 0}, "on_each_pair's_order": {"agree": 19, "disagree": 0, "too_close_to_tell": 2}, "mean_difference": -0.0286, "mean_absolute_difference_as_percent_of_the_mean_size": 1.9, "mean_absolute_difference_in_changes_between_members_as_percent_of_their_mean_size": 16.3}}}, {"quantity": "the gap, in eV", "methods_and_checks": ["DFT in VASP at 0 K, in small ordered cells, from structures that the learned potential PET-MAD proposed. Each functional has its own relaxations, but for the hybrids and any G₀W₀, which are on the r²SCAN+rVV10 structures. Of the checks against measurements that bear on such cells, HSE06 passed 1 and missed none, as the members' records say."], "members": [{"member": "−3%", "r²SCAN+rVV10": 4.91, "PBEsol": 4.31, "LDA": 4.29, "HSE06": 6.1, "dielectric-dependent hybrid": 6.41}, {"member": "−2%", "r²SCAN+rVV10": 4.97, "PBEsol": 4.39, "LDA": 4.38, "HSE06": 6.23, "dielectric-dependent hybrid": 6.54}, {"member": "−1%", "r²SCAN+rVV10": 5.02, "PBEsol": 4.44, "LDA": 4.43, "HSE06": 6.29, "dielectric-dependent hybrid": 6.59}, {"member": "0%", "note": "Its own record lists a doubt.", "r²SCAN+rVV10": 5.05, "PBEsol": 4.48, "LDA": 4.48, "HSE06": 6.33, "dielectric-dependent hybrid": 6.63}, {"member": "+1%", "r²SCAN+rVV10": 5.05, "PBEsol": 4.49, "LDA": 4.49, "HSE06": 6.33, "dielectric-dependent hybrid": 6.64}, {"member": "+2%", "r²SCAN+rVV10": 5.02, "PBEsol": 4.47, "LDA": 4.47, "HSE06": 6.29, "dielectric-dependent hybrid": 6.6}, {"member": "+3%", "r²SCAN+rVV10": 4.82, "PBEsol": 4.28, "LDA": 4.29, "HSE06": 5.94, "dielectric-dependent hybrid": 6.33}], "agreement": {"margin": 0.02, "all methods": {"on_each_member's_sign": {"agree": 7, "disagree": 0}, "on_each_pair's_order": {"agree": 16, "disagree": 0, "too_close_to_tell": 5}}, "PBEsol against r²SCAN+rVV10": {"on_each_member's_sign": {"agree": 7, "disagree": 0}, "on_each_pair's_order": {"agree": 17, "disagree": 0, "too_close_to_tell": 4}, "mean_difference": -0.569, "mean_absolute_difference_as_percent_of_the_mean_size": 11.4, "mean_absolute_difference_in_changes_between_members_as_percent_of_their_mean_size": 25.5}, "LDA against r²SCAN+rVV10": {"on_each_member's_sign": {"agree": 7, "disagree": 0}, "on_each_pair's_order": {"agree": 16, "disagree": 0, "too_close_to_tell": 5}, "mean_difference": -0.573, "mean_absolute_difference_as_percent_of_the_mean_size": 11.5, "mean_absolute_difference_in_changes_between_members_as_percent_of_their_mean_size": 37.3}, "HSE06 against r²SCAN+rVV10": {"on_each_member's_sign": {"agree": 7, "disagree": 0}, "on_each_pair's_order": {"agree": 19, "disagree": 0, "too_close_to_tell": 2}, "mean_difference": 1.24, "mean_absolute_difference_as_percent_of_the_mean_size": 24.9, "mean_absolute_difference_in_changes_between_members_as_percent_of_their_mean_size": 65.7}, "dielectric-dependent hybrid against r²SCAN+rVV10": {"on_each_member's_sign": {"agree": 7, "disagree": 0}, "on_each_pair's_order": {"agree": 19, "disagree": 0, "too_close_to_tell": 2}, "mean_difference": 1.56, "mean_absolute_difference_as_percent_of_the_mean_size": 31.3, "mean_absolute_difference_in_changes_between_members_as_percent_of_their_mean_size": 41.2}}}]}